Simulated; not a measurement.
{"formula": "NiV3S6", "space_group": "P-1", "property": "band gap", "method": {"name": "HSE06, without phonons or spin–orbit coupling", "program": "dft", "known_error": "In our tests on 44 magnetic insulators of 3d metals, HSE06 missed the measured gap, mostly an edge of absorption, by 0.7 eV on average, and was usually too wide."}, "notes": ["The least direct gap is taken within one spin.", "HSE06's band edges were sought on its k-mesh, at points where the ground state's bands lie at or near their edges, and where its own levels pointed to a narrower gap. So a place that symmetry doesn't fix is usually taken from those bands, and is only rough.", "HSE06 can open a false gap in a magnetic chalcogenide, pnictide or intermetallic compound of V, Cr, Fe, Co or Ni that is really a metal, or make a real gap far too wide: in one of our tests three times the measured one.", "Coordinates of k are in the reciprocal axes of the conventional cell.", "The remaining notes are on the crystal's structure and ground state.", "Without a U, r²SCAN can turn an insulating sulfide or selenide with moments into a metal, as r²SCAN did GaV₄S₈ in our tests, though most such metals had no gap in HSE06 either.", "r²SCAN can give a metal moments that are too large, or that the real one lacks, and can choose the wrong order."], "caution": "The crystal's structure or ground state is in some doubt; see the notes after the results.", "structure": {"cell": {"a": 5.821, "b": 5.845, "c": 6.478, "alpha": 64.73, "beta": 64.58, "gamma": 60.82}, "sites": [["Ni", "1a", 0, 0, 0], ["V", "1h", 0.5, 0.5, 0.5], ["V", "2i", 0.1948, 0.1797, 0.4768], ["S", "2i", 0.0877, 0.7658, 0.7348], ["S", "2i", 0.2451, 0.5914, 0.2488], ["S", "2i", 0.4109, 0.0905, 0.7535]], "relaxed_in": "r²SCAN", "starting_structure": "a calculated one from the Materials Project"}, "values": {"band_gap_eV": 0.29, "gap_type": "indirect", "valence_top_at": "near k = (0, 0.49, 0.51)", "conduction_bottom_at": "zone-boundary point k = (0, 0, 0.5)", "least_direct_gap_eV": 0.57, "least_direct_gap_at": "near k = (0, 0.49, 0.51)"}, "ground_state": {"method": "r²SCAN", "program": "dft", "energy_above_hull_meV_per_atom": 37, "band_gap_eV": 0.0, "magnetic_order": "ferrimagnetic"}, "notes_on_the_results": {"notes": ["Both edges belong to the majority spin.", "The remaining notes are on the crystal's structure and ground state.", "The crystal's relaxation began in space group R-3 with 10 atoms in the primitive cell, and didn't keep that symmetry.", "Against the structure on which the magnetic orders were first compared, the lowest one's relaxation strains the crystal by up to 2.3% and shifts atoms by up to 0.14 Å."]}, "run_times": {"this_property": ["HSE06 single point with band energies, 4 runs (10 atoms, 100 k-points, spin-polarised): from 6.1 min (bands at 10 k-points) to 8.0 min (bands at 14 k-points) on 16 vCPUs, summing to 28 min.", "PBEsol+U single point, 6 runs (10 atoms, 3×3×3 k-mesh, spin-polarised): 13 to 20 s each on 4 vCPUs (Intel Xeon), summing to 1.8 min.", "PBEsol+U search for the lowest filling of the orbitals (10 atoms, 3×3×3 k-mesh, spin-polarised, light settings): 68 s on 4 vCPUs (Intel Xeon).", "Together these used 7.7 vCPU-hours."]}}